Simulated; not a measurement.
{"formula": "AgZn2InS4", "space_group": "I-42m", "property": "point defect", "of": {"defect": "S vacancy"}, "method": {"name": "HSE06 supercell at one k-point, with the atoms held where r²SCAN left them after a search in PBEsol, and corrected for its size", "program": "VASP 6.6.1, with our DFT code for the band gap and the permittivities, and pydefect 0.10.1 for the correction", "known_error": "Seven anion vacancies' levels were 0.5 eV from measured ones on average."}, "notes": ["Charges from +2 to −2 were calculated, in a supercell of 48 atoms whose images lie 10.5 Å apart. There, at one mean-value k-point, away from Γ, VASP relaxed 13 defect structures with PBEsol, and then, with r²SCAN, the best at each charge that the defect held. A relaxation stops, often at its first step in the second functional, once it is predicted to gain under 4 meV more in the first or 8 meV in the second, and that gain is counted. One that runs out of steps may have up to 50 meV left. The size correction (after Kumagai and Oba) uses a static permittivity of 9.1 to 9.3 by axis.", "The remaining notes are on the crystal's structure and ground state.", "r²SCAN puts Cu's and Ag's filled d levels too high, so such a compound's gap is typically 0.6 to 1.1 eV too narrow, and can close."], "structure": {"cell": {"a": 5.588, "c": 11.236}, "sites": [["Ag", "2a", 0, 0, 0], ["Zn", "4d", 0, 0.5, 0.25], ["In", "2b", 0, 0, 0.5], ["S", "8i", 0.2455, 0.2455, 0.3637]], "relaxed_in": "r²SCAN", "starting_structure": "a calculated one, made by putting other elements into a structure from the Materials Project or the Crystallography Open Database and relaxing it with the learned potential PET-OMat"}, "values": {"host_band_gap_eV": 2.18, "stable_charges": [2, 0], "transition_levels": [{"charges": "+2/0", "above_valence_band_eV": 0.89, "below_conduction_band_eV": 1.28}]}, "ground_state": {"method": "r²SCAN", "program": "our DFT code", "energy_above_hull_meV_per_atom": 18, "magnetic_order": "none"}, "notes_on_the_results": {"notes": ["VASP then ran HSE06 on four of the defect's structures and on the perfect cell, with the atoms held. Those are the states that were stable in r²SCAN or might become so, and the hybrid hasn't tested any other charge. The valence-band top is the perfect cell's highest level, moved by r²SCAN's step from its k-point to the true top, and the gap of 2.2 eV is HSE06's by our DFT code.", "As the Fermi level rises through the gap, the defect's charge goes from +2 to 0. (+2/0) lies 0.89 eV above the valence-band top and 1.28 eV below the conduction-band bottom. It takes more than one electron at once (negative U), and there the charge +1 lies 0.27 eV higher. No negative state was found to be stable in the gap.", "Counting from the valence-band top, the study from r²SCAN's energies, in the same gap, has (+2/0) at 0.78 eV.", "At a charge of +2, its 2 nearest Zn (at first 2.35 Å away) move about 0.65 Å outwards, its nearest In (at first 2.47 Å away) moves about 0.7 Å outwards, and its nearest Ag (at first 2.53 Å away) moves about 0.5 Å outwards. At a charge of 0, its 2 nearest Zn (at first 2.35 Å away) move about 0.4 Å outwards, its nearest In (at first 2.47 Å away) moves about 0.6 Å inwards, and its nearest Ag (at first 2.53 Å away) moves about 0.7 Å inwards."]}, "run_times": {"this_property": ["Our DFT code, r²SCAN single point (8 atoms, 75 k-points): 9 s on 4 vCPUs (AMD EPYC).", "Our DFT code, HSE06 single point (8 atoms, 75 k-points): 25 s on 16 vCPUs (AMD EPYC).", "Our DFT code, r²SCAN single point with band energies (8 atoms, 147 k-points, bands at 4 k-points): 10 s on 4 vCPUs (AMD EPYC).", "Our DFT code, r²SCAN DFPT Γ-point phonons, permittivity and Born charges with their ground state (8 atoms, 5×5×5 k-mesh, 7×7×7 k-mesh for the density and further k-points of its own for the field's response): 28 s on 16 vCPUs (AMD EPYC).", "pydefect, finite-size charge corrections, 17 runs: 2 to 3 s each on 4 vCPUs, summing to 40 s.", "Its runs, timed or not, include those on the perfect crystal, and the semilocal search for the defect's structures."]}}